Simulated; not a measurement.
{"property": "XPS core-level shifts at a defect", "host": "cubic BN", "formula": "BN", "space_group": "F-43m", "defect": "O on a site of N next to a vacancy of B", "symbol": "O_N–v_B(-2)", "charge": -2, "series": ["Core-level shifts of O in cubic BN", "Core-level shifts of the host's atoms around a guest on a site of N next to a vacancy of B in cubic BN"], "method": "Every value is calculated by DFT, and not measured, in the plane-wave PAW program VASP 6.6.1. The cell has 216 sites, on a lattice from r²SCAN in our DFT code, with one mean-value k-point, a cutoff of 410 eV and the PAW files B_GW, N and O. The start is the lowest state of this charge in an earlier search of many sites, shapes and spins, in r²SCAN and HSE06. Its relaxation is in the meta-GGA r²SCAN, as a closed shell. That state's bonds, charges and core levels are used to choose at most three atoms, within 5.5 Å of the defect. On that structure, r²SCAN, the screened hybrid HSE06 and the GGA PBEsol give each one's binding energy as the difference of two total energies (ΔSCF), without and with a whole core hole. Its electron leaves the cell, the valence electrons relax, and the atoms and the other core electrons are held. The hole has no spin, and there is no spin–orbit coupling. Such an energy holds a constant of the PAW file, so only its shift is given, from a reference in the same supercell. Our own code aligns each cell with the perfect one by its far atoms' core levels, and takes out the potential of a charged defect's images, as Kumagai and Oba's point charges (Phys. Rev. B 89, 195205) in the crystal's calculated static permittivity. Bader charges are from critic2, with the smooth valence density summed in the whole density's basins, so they can differ from all-electron ones. The warm-ups start from neutral atoms' density, which in a charged cell draws a harmless warning from VASP's mixer (BRMIX).", "definitions": "A positive shift is to a higher binding energy. It's that between two peaks of one sample, with one Fermi level, in the limit of few defects. A defect that moves the Fermi level also moves all the peaks together, which isn't counted. A charged defect's own potential is counted, with no screening by free carriers or by a nearby defect of the other sign. The initial-state part is from the Kohn–Sham core level in the ground state, and the screening part is the rest, which is negative where the electrons screen the hole better than at the reference. The final state is the one that an SCF with a closed shell reached, and there are no satellites, widths or intensities. Few atoms lie beside a dilute defect, so a shift doesn't show that its peak could be seen. A small v is a vacancy.", "lab_check": "This method missed its lab check, whose mark was a mean miss of 25%. On 36 shifts of a host's atom with one or two known bonds changed, r²SCAN's mean miss was 0.63 eV, or 56% of the measured shifts' mean size (59% in HSE06 and 52% in PBEsol). Of the 34 that were measured at 0.3 eV or more, it gave 33 the right sign and 1 almost no shift, but it gave the smaller shift of Si–H in silicon the wrong sign. All are lines of O, C, Si, Ge or As, so no metal's line was checked, and none was measured at a lone defect in a bulk crystal. They are of the same bond at a surface, at an interface or in a film, where its strain, screening and charge differ. Our shift was too large in 13 of the 14 where our defect was charged (mostly O–H), and too small in 15 of the 22 where it was neutral. On 6 shifts between two forms of a guest, mostly in heavily doped or implanted samples, r²SCAN's mean miss was 2.55 eV (89%), with every sign right. Most of that miss is from two shifts in SiO₂ between forms of opposite charge, which it made about 2.5 times too large.", "known_error": "In our tests in r²SCAN, a cell about twice as large moved 35 shifts at 16 charged defects by a mean 0.02 eV (1.5% of their mean size) and at most 0.08, and 12 shifts at 6 neutral ones by a mean 0.04 eV (6%) and at most 0.15, at a deep defect in silicon. A cutoff of 600 eV with harder PAW files for the light elements moved 20 shifts by a mean 0.01 eV (0.7%). Like atoms' core levels in the perfect cells differ by up to 0.04 eV, and mostly by under 0.01, so a shift of under 0.1 eV means little. Searching 61 defects again, with three times the random moves, found a lower state at 7 of their 183 stable charges (4%).", "notes": ["In our test on one pair of gas molecules, the frozen core of this PAW file for B made the B 1s shift 7% larger than all-electron ΔSCF's in PySCF."], "lines": [{"line": "O 1s", "atom": "O1", "which": "the defect's own O", "neighbours_in_r²SCAN": "3 B at 1.52 Å", "Bader_charge_in_r²SCAN_e": -1.59, "against": "the line of O_N(+1) in the same crystal", "shift_eV": {"r²SCAN": -2.85, "HSE06": -2.91, "PBEsol": -2.89}, "agreement_between_methods": "The three methods agree on the sign. They span 0.06 eV, or 2% of their mean size.", "parts_in_r²SCAN_eV": {"initial_state": -3.42, "screening": 0.57}, "alignment_and_images_included_in_r²SCAN_eV": -1.61, "reference_sites_in_r²SCAN": [{"neighbours": "4 B at 1.65 Å", "Bader_charge_e": -1.56}]}, {"line": "B 1s", "atom": "B4", "which": "the B whose bonds the defect changes most, or one of several such, which is on or near a site of its own, 1.5 Å from the nearest part of the defect", "neighbours_in_r²SCAN": "1 O at 1.52 Å and 3 N at 1.55 to 1.57 Å", "Bader_charge_in_r²SCAN_e": 2.24, "against": "the line of B in the perfect crystal", "shift_eV": {"r²SCAN": -0.3, "HSE06": -0.3, "PBEsol": -0.33}, "agreement_between_methods": "The three methods agree on the sign. They span 0.03 eV, or 10% of their mean size.", "parts_in_r²SCAN_eV": {"initial_state": -0.43, "screening": 0.13}, "alignment_and_images_included_in_r²SCAN_eV": -1.07, "reference_sites_in_r²SCAN": [{"neighbours": "4 N at 1.56 Å", "Bader_charge_e": 2.19}]}, {"line": "N 1s", "atom": "N7", "which": "the N whose bonds the defect changes most, or one of several such, which is on or near a site of its own, 1.7 Å from the nearest part of the defect", "neighbours_in_r²SCAN": "3 B at 1.46 to 1.47 Å", "Bader_charge_in_r²SCAN_e": -2.2, "against": "the line of N in the perfect crystal", "shift_eV": {"r²SCAN": -3.63, "HSE06": -3.74, "PBEsol": -3.62}, "agreement_between_methods": "The three methods agree on the sign. They span 0.12 eV, or 3% of their mean size.", "parts_in_r²SCAN_eV": {"initial_state": -3.85, "screening": 0.22}, "alignment_and_images_included_in_r²SCAN_eV": -1.07, "reference_sites_in_r²SCAN": [{"neighbours": "4 B at 1.56 Å", "Bader_charge_e": -2.19}]}], "structure_in_r²SCAN": {"shape": "One O lies on a 4-fold site of N, with 3 B at 1.52 Å. A 4-fold site of B is empty, 1.73 Å from the O.", "largest_force_eV_per_Å": 0.02, "nearest_and_most_shifted_atoms": {"columns": "atom, x, y and z (Å from the defect's middle), Bader charge (e), and initial-state shift (eV; B 1s, N 1s and O 1s) from its own site in the perfect crystal, or for one of the defect's own atoms from its reference", "rows": ["O1 -0.498 0.498 -0.498 -1.59 -3.42", "B2 -1.310 1.311 0.494 +2.24 -0.43", "B3 -1.310 -0.494 -1.311 +2.24 -0.43", "B4 0.495 1.311 -1.311 +2.24 -0.43", "N5 -0.479 -1.471 1.471 -2.20 -3.84", "N6 1.471 0.480 1.471 -2.20 -3.85", "N7 1.471 -1.471 -0.480 -2.20 -3.85", "N8 -2.219 0.407 -2.219 -2.20 -0.84", "N9 -0.406 2.219 -2.219 -2.20 -0.84", "N10 -2.219 2.219 -0.407 -2.20 -0.84", "B11 0.466 -2.266 2.266 +2.20 -1.80", "B12 2.266 -0.465 2.266 +2.20 -1.80", "B13 2.266 -2.266 0.466 +2.20 -1.80", "B14 -1.265 -0.538 2.273 +2.20 -1.73", "B15 -1.265 -2.273 0.538 +2.20 -1.73", "B16 2.274 1.266 0.538 +2.20 -1.73", "B17 2.274 -0.538 -1.266 +2.20 -1.73"]}, "references": {"O_N(+1)": "One O lies on a 4-fold site of N, with 4 B at 1.65 Å."}, "primitive_cell_Å": ["1.8049 -1.8049 0.0000", "-1.8049 0.0000 -1.8049", "1.8049 1.8049 0.0000"], "supercell_matrix": [[-3, 0, 3], [-3, 0, -3], [-3, -6, -3]], "nearest_image_Å": 10.8}, "run_times": ["r²SCAN relaxation in VASP, with core levels and a triplet's single point, 2 runs (215 to 216 atoms): 316 to 463 s each on 16 vCPUs (AMD EPYC).", "r²SCAN relaxation of the perfect cell in VASP, with core levels (216 atoms): 154 s on 16 vCPUs (AMD EPYC).", "r²SCAN single point in VASP, and its Bader charges in critic2, 3 runs (215 to 216 atoms): 118 to 168 s each on 16 vCPUs (AMD EPYC, Intel Xeon).", "r²SCAN single points without a core hole and with each, in VASP, from a semilocal warm-up, 4 runs (215 to 216 atoms): 161 to 419 s each on 16 vCPUs (AMD EPYC, Intel Xeon).", "HSE06 single point without a core hole, in VASP, from a semilocal warm-up, 3 runs (215 to 216 atoms): 366 to 555 s each on 16 vCPUs (AMD EPYC, Intel Xeon).", "HSE06 single point with a core hole, in VASP, from a semilocal warm-up, 6 runs (215 to 216 atoms): 289 to 525 s each on 16 vCPUs (AMD EPYC, Intel Xeon).", "PBEsol single points without a core hole and with each, in VASP, from a semilocal warm-up, 4 runs (215 to 216 atoms): 101 to 241 s each on 16 vCPUs (AMD EPYC, Intel Xeon).", "PBEsol single point without a core hole, in VASP, from a semilocal warm-up (216 atoms): 150 s on 16 vCPUs (AMD EPYC)."]}